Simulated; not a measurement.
{"material": "amorphous SiO₂/largely crystalline HfO₂ with an oxide layer of 75% Ce and 25% Gd", "family": "dipole layers between amorphous silica and largely crystalline hafnia", "design": {"dopant": "Ce", "codopant": "Gd", "share": 25}, "added_cations_1e14_per_cm2": {"Ce": 5.44, "Gd": 1.81}, "method": "Learned potentials made this structure. NEP89 quenched the two films, and PET-MAD relaxed them, and then, with every mass set to 25 u, melted the middle of the stack at 5000 K, held it at 3200 K for 4.5 ps, cooled it to 1400 K in 9 ps and then to 100 K, and relaxed it. r²SCAN in VASP at 420 eV (PAW, Γ point, dipole correction) then relaxed it for up to 12 steps, towards 0.12 eV/Å. Atoms tagged 0 stayed where the potentials put them, and those tagged 2 moved as one body. A threshold shift is the vacuum step of a blank, which is the same stack with a layer of HfO₂, less this stack's. The learned potential is poor for open 4f shells, so it melted Y in place of Gd, and only the DFT relaxation tells the two apart. There Gd is trivalent, with its 4f electrons held in the core, so their levels are left out of the gap. Our DFT code has no PAW file of Eu, Gd or Yb with 4f in the core, so VASP calculated these cells. The undoped ones are our DFT code's.", "check_against_measurements": "This method missed its check: for six elements, differences between mean shifts were 0.32 V off, where 0.25 was allowed and predicting no change gives 0.44. That supports a large change's direction, and not its size. The other quantities are unchecked. No measured shift was compared for Ce. Measured with Gd alone, in other stacks: about −0.35 V from a cap of unknown dose, though +0.11 V without the gate's silicon overlayer (Caraveo-Frescas et al., Applied Physics Letters, 2012).", "limits": "There is no silicon channel, gate metal or fixed charge, and the layer was put at the interface by hand. The potentials have no explicit long-range electrostatics. PET-MAD's energies favour large dipoles more than r²SCAN's do, so it probably exaggerates differences between layers. The slab's free faces can set its gap. The melt's height is fixed by an assumed volume for each oxide, which the added thickness mostly repeats.", "note": "This is one small glass. Its step scatters from glass to glass by 0.6 to 1.2 V, depending on the layer, so only the mean of many is a prediction. A state's shares are of its weight inside VASP's PAW spheres, and another division would give other shares.", "zero_of_the_shifts": "The blank only adds HfO₂ to HfO₂, which should shift nothing, yet its vacuum step lies 0.26 ± 0.05 V from that of the stack with no layer, for an unknown cause. So the zero of these shifts is unsure by about that much, and those from the blank were mostly more negative than the measured ones.", "threshold_shift_of_all_cells_V": {"mean": -0.508, "standard_error": 0.065, "cells": 121, "mean_from_the_stack_with_no_layer": -0.233}, "r2SCAN": {"vacuum_step_hafnia_less_silica_eV": -1.613, "slab_gap_eV": 1.516, "highest_filled_state_shares": {"Si": 0.0, "O": 0.92, "Hf": 0.04, "Ce": 0.03, "Gd": 0.0}, "lowest_empty_state_shares": {"Si": 0.0, "O": 0.01, "Hf": 0.0, "Ce": 0.99, "Gd": 0.0}, "threshold_shift_V": -0.166, "largest_force_left_eV_per_angstrom": 0.341, "dopants": {"Ce": {"effective_coordination_number": 5.44, "oxygen_bond_angstrom": 2.256, "share_of_its_oxygens_on_Si": 0.29, "share_of_its_oxygens_on_Hf": 0.54}, "Gd": {"effective_coordination_number": 4.72, "oxygen_bond_angstrom": 2.241, "share_of_its_oxygens_on_Si": 0.33, "share_of_its_oxygens_on_Hf": 0.56}}, "Si_O_Si_bridges": 40, "oxygens_on_one_Si": 17, "O_O_bonds": 0}, "structure_from_the_learned_potentials": {"cell_angstrom": [10.5, 10.5, 29.0], "elements": "Si O O Si O O O O O O O O O O Si O O O O Si O Si O Si O O O Si O O Si O Si Si O O O O O Si O O Si Si Si Si Si O O O O O O Si Si O O O Si Si Si Si O O O O O O Si Si O O O O O Hf O O Hf Hf O O O Hf Hf O Hf O Hf O O Hf O O O O O O O O O O Hf Hf O Hf O Hf Hf Hf O O Hf O O O O O O O O Hf O O O O O O Hf O O Hf O Hf Hf O Hf O Hf Hf Hf O O O O O O O O Ce O O O O O Ce O O O Ce Ce O Ce O Ce Gd Gd", "tags": "01100000110010110111111101010010011001101110101111100110110000110000011012222112121222122211122222122121112111112111221112112121122211112221212211111111111111111111111", "positions_angstrom": [[5.218, 5.362, 7.78], [1.783, 6.301, 11.187], [8.462, 4.236, 9.558], [4.324, 3.213, 5.892], [1.137, 1.319, 5.707], [6.629, 0.207, 5.91], [0.399, 10.289, 7.862], [4.559, 6.758, 7.222], [0.019, 10.083, 20.249], [5.498, 8.96, 12.808], [2.836, 3.386, 5.25], [2.194, 7.564, 6.437], [0.819, 8.421, 9.851], [7.838, 1.337, 8.027], [1.115, 2.792, 9.071], [9.856, 6.411, 9.853], [4.456, 1.588, 6.02], [9.134, 9.915, 9.399], [6.4, 6.85, 11.427], [0.045, 3.524, 18.978], [5.318, 5.515, 9.367], [4.414, 9.805, 9.217], [3.468, 0.173, 10.155], [7.938, 3.485, 10.897], [0.028, 6.51, 5.289], [7.715, 5.448, 14.241], [10.154, 7.907, 7.442], [0.443, 7.155, 10.857], [5.563, 3.87, 5.015], [4.366, 4.037, 7.314], [8.365, 4.008, 13.831], [4.326, 9.26, 6.069], [7.028, 4.199, 5.717], [9.723, 5.07, 8.963], [10.287, 7.663, 12.202], [3.38, 8.829, 8.433], [7.637, 2.713, 5.926], [5.502, 8.991, 10.098], [9.351, 2.281, 19.029], [1.472, 2.885, 5.986], [4.206, 5.552, 11.807], [1.451, 1.817, 14.652], [6.304, 8.504, 11.431], [0.607, 7.782, 6.119], [2.753, 5.958, 12.465], [0.201, 0.11, 6.24], [2.018, 0.503, 13.882], [8.793, 3.795, 12.249], [10.264, 1.872, 9.188], [9.697, 3.968, 14.808], [7.716, 9.2, 11.653], [1.792, 2.91, 7.578], [9.182, 0.542, 5.929], [5.58, 5.494, 10.968], [8.841, 1.053, 9.295], [9.522, 5.233, 7.339], [8.042, 1.841, 10.564], [2.224, 2.411, 10.194], [10.381, 8.952, 8.675], [7.81, 1.194, 6.425], [5.103, 0.162, 6.462], [3.623, 8.076, 7.008], [0.594, 4.297, 9.31], [3.528, 0.126, 14.387], [5.194, 0.178, 8.069], [0.514, 9.245, 5.405], [6.644, 5.122, 7.012], [0.252, 3.848, 5.513], [9.777, 5.136, 5.751], [3.022, 1.351, 11.161], [6.452, 4.121, 11.221], [8.309, 4.967, 5.03], [1.81, 7.193, 18.282], [5.316, 8.416, 22.16], [5.317, 5.696, 21.975], [1.819, 6.951, 23.557], [1.818, 5.697, 21.975], [8.908, 9.817, 18.159], [1.828, 8.008, 15.151], [5.314, 1.696, 23.549], [7.021, 1.888, 20.39], [3.564, 0.402, 23.913], [7.024, 9.734, 20.258], [7.065, 9.533, 22.446], [0.066, 4.288, 22.463], [1.813, 3.171, 22.167], [5.457, 0.633, 19.817], [7.062, 2.843, 23.983], [8.812, 1.696, 23.551], [8.815, 3.174, 22.17], [6.866, 1.182, 18.14], [7.353, 3.197, 18.802], [1.284, 4.433, 18.178], [7.064, 8.097, 23.979], [1.809, 0.447, 21.962], [8.819, 5.702, 21.982], [8.812, 0.449, 21.962], [1.817, 8.418, 22.159], [3.416, 1.43, 17.331], [0.063, 2.842, 23.985], [5.314, 0.445, 21.961], [3.394, 4.504, 20.096], [3.565, 4.286, 22.456], [1.77, 5.904, 19.824], [0.12, 4.436, 20.384], [5.228, 5.769, 19.75], [3.567, 8.099, 23.978], [3.449, 8.367, 18.638], [3.201, 3.19, 18.331], [8.795, 6.028, 19.834], [2.25, 4.601, 13.235], [3.252, 8.691, 16.387], [5.316, 6.949, 23.558], [0.954, 6.11, 15.331], [4.986, 9.79, 18.242], [6.137, 9.251, 15.968], [7.062, 0.401, 23.918], [3.569, 5.654, 23.93], [1.29, 2.314, 19.138], [3.421, 3.955, 16.411], [5.571, 1.436, 15.43], [3.566, 9.534, 22.442], [6.993, 6.986, 19.772], [5.344, 4.067, 18.407], [7.066, 5.654, 23.936], [3.595, 9.737, 20.336], [8.816, 8.42, 22.168], [0.185, 8.274, 16.408], [0.089, 8.546, 18.429], [5.316, 3.17, 22.164], [0.074, 5.655, 23.939], [1.812, 1.696, 23.55], [7.124, 4.593, 20.306], [8.618, 0.493, 19.797], [4.348, 0.031, 16.303], [4.994, 7.053, 18.17], [0.067, 9.536, 22.444], [0.061, 0.401, 23.919], [8.818, 6.952, 23.564], [2.006, 0.577, 19.879], [7.065, 4.288, 22.461], [1.965, 0.781, 12.265], [3.563, 2.843, 23.979], [0.07, 8.098, 23.978], [7.389, 3.391, 16.773], [9.153, 4.544, 18.438], [4.381, 1.775, 11.96], [7.205, 2.913, 14.183], [7.051, 6.644, 16.457], [6.324, 7.484, 14.512], [7.752, 0.296, 14.007], [8.498, 7.964, 14.596], [2.756, 7.19, 13.529], [0.031, 7.117, 20.078], [1.809, 9.752, 18.43], [6.9, 8.349, 17.964], [1.057, 9.682, 14.15], [3.781, 1.783, 19.842], [3.524, 6.997, 20.183], [5.883, 0.805, 13.213], [9.294, 6.382, 15.895], [8.982, 7.193, 18.085], [1.52, 3.945, 15.052], [4.985, 5.869, 14.795], [5.638, 4.272, 15.849], [7.631, 1.345, 15.986], [9.315, 9.296, 13.102]]}, "structure_after_r2SCAN": {"cell_angstrom": [10.5, 10.5, 29.0], "elements": "Si O O Si O O O O O O O O O O Si O O O O Si O Si O Si O O O Si O O Si O Si Si O O O O O Si O O Si Si Si Si Si O O O O O O Si Si O O O Si Si Si Si O O O O O O Si Si O O O O O Hf O O Hf Hf O O O Hf Hf O Hf O Hf O O Hf O O O O O O O O O O Hf Hf O Hf O Hf Hf Hf O O Hf O O O O O O O O Hf O O O O O O Hf O O Hf O Hf Hf O Hf O Hf Hf Hf O O O O O O O O Ce O O O O O Ce O O O Ce Ce O Ce O Ce Gd Gd", "tags": "01100000110010110111111101010010011001101110101111100110110000110000011012222112121222122211122222122121112111112111221112112121122211112221212211111111111111111111111", "positions_angstrom": [[5.218, 5.362, 7.78], [1.793, 6.174, 10.935], [8.397, 4.134, 9.47], [4.324, 3.213, 5.892], [1.137, 1.319, 5.707], [6.629, 0.207, 5.91], [0.399, 10.289, 7.862], [4.559, 6.758, 7.222], [-0.55, 9.587, 19.736], [5.436, 8.808, 12.526], [2.836, 3.386, 5.25], [2.194, 7.564, 6.437], [0.739, 8.37, 9.892], [7.838, 1.337, 8.027], [1.08, 2.745, 9.039], [9.768, 6.333, 9.863], [4.456, 1.588, 6.02], [9.116, 9.864, 9.356], [6.271, 6.6, 11.473], [-0.496, 3.051, 18.464], [5.296, 5.473, 9.352], [4.487, 9.732, 9.188], [3.789, 0.142, 10.294], [7.868, 3.334, 10.769], [0.028, 6.51, 5.289], [7.222, 4.944, 14.053], [10.154, 7.907, 7.442], [0.418, 7.03, 10.814], [5.563, 3.87, 5.015], [4.366, 4.037, 7.314], [8.069, 3.614, 13.629], [4.326, 9.26, 6.069], [7.028, 4.199, 5.717], [9.668, 5.01, 8.946], [10.388, 7.359, 12.283], [3.38, 8.829, 8.433], [7.637, 2.713, 5.926], [5.549, 8.726, 9.877], [8.799, 1.796, 18.462], [1.472, 2.885, 5.986], [4.107, 5.25, 11.709], [1.151, 1.548, 14.344], [6.291, 8.252, 11.228], [0.607, 7.782, 6.119], [2.621, 5.673, 12.25], [0.201, 0.11, 6.24], [1.746, 0.245, 13.586], [8.714, 3.647, 12.121], [10.236, 1.825, 9.183], [9.318, 3.648, 14.698], [7.768, 8.786, 11.355], [1.792, 2.91, 7.578], [9.182, 0.542, 5.929], [5.495, 5.256, 10.922], [8.833, 0.984, 9.264], [9.522, 5.233, 7.339], [7.983, 1.702, 10.517], [2.225, 2.288, 10.084], [10.381, 8.952, 8.675], [7.81, 1.194, 6.425], [5.103, 0.162, 6.462], [3.623, 8.076, 7.008], [0.532, 4.231, 9.321], [3.237, -0.194, 14.07], [5.194, 0.178, 8.069], [0.514, 9.245, 5.405], [6.644, 5.122, 7.012], [0.252, 3.848, 5.513], [9.777, 5.136, 5.751], [2.955, 1.277, 11.114], [6.354, 3.881, 11.1], [8.309, 4.967, 5.03], [1.238, 6.77, 17.829], [4.76, 7.897, 21.659], [4.762, 5.178, 21.474], [1.264, 6.433, 23.056], [1.263, 5.179, 21.474], [8.361, 9.477, 17.612], [1.412, 7.668, 14.738], [4.758, 1.177, 23.048], [6.507, 1.422, 19.974], [3.009, -0.116, 23.412], [6.501, 9.261, 19.77], [6.51, 9.015, 21.945], [-0.489, 3.77, 21.962], [1.258, 2.652, 21.666], [4.891, 0.168, 19.377], [6.507, 2.324, 23.482], [8.257, 1.177, 23.05], [8.26, 2.656, 21.669], [6.24, 0.707, 17.792], [6.787, 2.745, 18.407], [0.743, 3.966, 17.659], [6.51, 7.579, 23.478], [1.254, -0.071, 21.461], [8.264, 5.184, 21.481], [8.257, -0.07, 21.462], [1.262, 7.899, 21.658], [3.085, 1.011, 16.926], [-0.492, 2.324, 23.484], [4.759, -0.074, 21.46], [2.852, 4.028, 19.612], [3.01, 3.767, 21.955], [1.221, 5.447, 19.349], [-0.401, 3.928, 19.893], [4.688, 5.312, 19.29], [3.012, 7.581, 23.477], [2.91, 7.906, 18.17], [2.7, 2.73, 17.903], [8.277, 5.567, 19.392], [1.989, 4.323, 12.901], [2.81, 8.31, 16.001], [4.761, 6.431, 23.057], [0.544, 5.802, 14.914], [4.472, 9.297, 17.857], [5.733, 8.852, 15.63], [6.507, -0.117, 23.417], [3.014, 5.136, 23.429], [0.757, 1.84, 18.633], [2.993, 3.538, 16.05], [5.304, 1.02, 15.112], [3.011, 9.016, 21.941], [6.462, 6.498, 19.344], [4.866, 3.616, 17.989], [6.511, 5.136, 23.435], [3.022, 9.254, 19.862], [8.261, 7.902, 21.667], [-0.311, 7.928, 15.968], [-0.428, 8.148, 17.987], [4.761, 2.651, 21.663], [-0.482, 5.137, 23.438], [1.257, 1.177, 23.049], [6.598, 4.133, 19.858], [8.058, 0.047, 19.338], [4.01, -0.389, 15.924], [4.466, 6.596, 17.743], [-0.488, 9.018, 21.943], [-0.494, -0.118, 23.418], [8.263, 6.434, 23.063], [1.47, 0.119, 19.417], [6.51, 3.77, 21.96], [1.785, 0.537, 11.981], [3.008, 2.325, 23.478], [-0.485, 7.58, 23.477], [6.954, 2.867, 16.399], [8.612, 4.113, 17.999], [4.106, 1.862, 12.109], [6.972, 2.42, 13.743], [6.575, 6.225, 16.105], [5.856, 7.073, 14.16], [7.52, -0.12, 13.838], [8.022, 7.457, 14.216], [2.647, 6.896, 13.336], [-0.483, 6.631, 19.645], [1.286, 9.328, 17.956], [6.384, 7.904, 17.604], [0.782, 9.446, 13.877], [3.218, 1.31, 19.425], [2.959, 6.508, 19.7], [5.691, 0.63, 12.981], [8.846, 5.967, 15.572], [8.489, 6.81, 17.706], [1.182, 3.69, 14.729], [4.561, 5.378, 14.48], [5.261, 3.794, 15.465], [7.386, 0.723, 15.853], [9.091, 8.97, 13.011]]}, "run_times": ["melt and quench of 2 cells with the learned potential PET-MAD, 64 runs (167 atoms): 2,707 to 6,148 s each on 4 vCPUs (AMD EPYC, Intel Xeon).", "r²SCAN relaxation in VASP, 127 runs (167 atoms): 1,610 to 22,745 s each on 16 vCPUs (AMD EPYC, Intel Xeon).", "HSE06 single point in VASP, 4 runs (167 atoms): 1,684 to 2,945 s each on 16 vCPUs (AMD EPYC, Intel Xeon).", "r²SCAN relaxation in VASP, with no result as it passed its time limit: 24,004 s on 16 vCPUs (Intel Xeon)."]}